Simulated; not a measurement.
{"formula": "W2MoTe2S4", "space_group": "P-6m2", "property": "Bader charges", "method": {"name": "r²SCAN+rVV10, with Bader's analysis of the density", "program": "our DFT code", "known_error": "In our tests on over 100 crystals, our DFT code's and VASP's mean charges of an element differed by 0.01 e in the median, and by about 0.3 e at most, in perchlorates, where our DFT code's match a calculation with all the electrons."}, "notes": ["A Bader charge is not an oxidation state: in a salt it's usually smaller, and in an alloy it also counts how the atoms share the space.", "Our own script averages the atoms' charges, and gives any maximum of the density on a bond between two like atoms of a non-metal or metalloid to those atoms.", "The values leave out spin–orbit coupling."], "caution": "The crystal's structure or ground state is in some doubt; see the notes after the results.", "structure": {"cell": {"a": 3.275, "c": 20.287}, "sites": [["W", "2g", 0, 0, 0.3333], ["Mo", "1c", "1/3", "2/3", 0], ["Te", "2g", 0, 0, 0.0938], ["S", "2h", "1/3", "2/3", 0.2579], ["S", "2h", "1/3", "2/3", 0.4086]], "relaxed_in": "r²SCAN+rVV10", "starting_structure": "a calculated one from the Alexandria database"}, "values": {"mean_charges_e": {"W": 1.49, "Mo": 0.58, "Te": -0.27, "S": -0.76}, "mean_basin_volumes_Å3": {"W": 13.3, "Mo": 15.0, "Te": 26.9, "S": 23.3}}, "ground_state": {"method": "r²SCAN+rVV10", "program": "our DFT code", "energy_above_hull_meV_per_atom": 87, "magnetic_order": "none"}, "notes_on_the_results": {"notes": ["The remaining notes are on the crystal's structure and ground state.", "In r²SCAN+rVV10, a gap as narrow as this crystal's is often half the real one, or less.", "Spin–orbit coupling takes the ground state's density of states at the Fermi level from 0.00 to 0.03 per eV per atom."]}, "run_times": {"this_property": ["Our DFT code, r²SCAN+rVV10 single point with Bader charges (9 atoms, 675 k-points): 27 s on 4 vCPUs (AMD EPYC)."]}}